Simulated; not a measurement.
{"property": "binding energies and charge levels of a defect pair", "host": "wurtzite GaN", "formula": "GaN", "space_group": "P6_3mc", "defect": "C on a site of Ga next to Li on a site of Ga", "symbol": "C_Ga–Li_Ga", "method": "The defects' values and the gaps are calculated by DFT, and not measured. The main ones are the hybrid HSE06's, with r²SCAN's beside them where those were obtained. The program is the DFT code, a plane-wave PAW code, at 420 eV, with one mean-value k-point in each supercell. In every functional the cell is held at r²SCAN's lattice, and the host's sites and the distances between them are r²SCAN's. At each charge r²SCAN relaxed many starts in the small cell (sites, bonds made or broken, spins and random moves), and the best of those in the main cell. HSE06 then relaxed the best few at the charges that might be stable, with further starts where a carrier might settle on one atom. Charged cells have Kumagai and Oba's correction (Phys. Rev. B 89, 195205), by our own code, with the static permittivity. Band edges are the perfect crystal's in the same functional, a hybrid's from a coarse mesh plus r²SCAN's change to a fine one, and they aren't shifted to the measured gap. As a check of the size, r²SCAN's lowest structures were relaxed again in the large cell. There is no spin–orbit coupling, dispersion term or vibrational energy. Each run's spin is collinear and fixed. Open shells with no net spin were tried only on dangling bonds in a covalent crystal, or where some moments had turned over by themselves. Holes on separate anions were mostly tried only with parallel spins, so their net spin is undecided.", "known_error": "Against 60 measured levels of pairs, most of them in Si and none a deep one in an oxide, this method's HSE06 missed by 0.09 eV on average and by at most 0.42, so close levels or spins may be in the wrong order, and 14 of the 60 came out metastable or at or beyond a band's edge. Against 18 measured binding energies HSE06 missed by 0.21 eV on average and by at most 0.74, nearly always binding too strongly. Other functionals' values weren't checked against measurements. Levels in wide-gap oxides and nitrides are probably less sure, since they move with the share of exact exchange. The large cell moved about 95% of r²SCAN's levels and bindings by 0.09 eV or less, though it tends to move a layered host's further. Searching 61 defects again, with three times the random moves, found a lower state in HSE06 for 5 of them, by 0.2 to 0.5 eV, and at 7 of 183 stable charges.", "definitions": "The two parts are nearest neighbours of their kinds of site, and an interstitial lies beside its partner or on an atom beside it. A binding energy is the separate parts' energy less the pair's, so it's positive where they attract. At a fixed charge the parts share it in the cheapest way that their counted states allow, which may leave a hole (h⁺) or an electron (e⁻) to the crystal. At a given Fermi level each has its own stable charge, and electrons come and go at that level. A neutral defect is the lowest of its neutral state and its charged ones with their carriers given to the crystal, at the band's edge or self-trapped. Each charge has the lowest sites, shape and spin that were found for it, so a level may join states on unlike sites. Levels are thermodynamic. Stable charges, structures and unlabelled values are HSE06's. A level at or just beyond an edge is of a localised state, and may lie inside the real gap, above all where HSE06's is too narrow. Another functional's values are for the same charges, from its own valence band, and may lie outside its own gap. They're left out where no such state was obtained in it, or its lowest isn't counted. A state isn't counted if a carrier has over 30% of its weight spread on the far half of the atoms, so shallow, hydrogen-like levels are missing, and such a donor or acceptor shows as charged across the gap. Nor is one in which the host breaks down at an extreme charge, by joining its anions with more holes than the parts bring or by further atoms leaving their sites, though most that have a milder charge's shape do count, as do most pairs with v_O at +2. Such states weren't searched in full. A state's energy is its cell's less the perfect cell's, with its electrons exchanged at the valence band's top and no reservoir for its atoms. Its nearest atoms are in Å from its middle. An atom's moment is the spin in its share of the cell, which can be a neighbour's dangling bond's. A small v is a vacancy.", "notes_with_values_in_HSE06_unless_they_name_another_method": ["Some of these results are doubtful; see the notes after them."], "band_gap_eV": {"HSE06": 3.2, "r2SCAN": 2.35}, "binding_energies": {"at_fixed_charge": [{"reaction": "C_Ga(+2) + Li_Ga(0) → C_Ga–Li_Ga(+2)", "binding_eV": {"HSE06": 1.59, "r2SCAN": 1.23}}, {"reaction": "C_Ga(+1) + Li_Ga(0) → C_Ga–Li_Ga(+1)", "binding_eV": {"HSE06": 1.51, "r2SCAN": 1.33, "r2SCAN_in_the_large_cell": 1.35}}, {"reaction": "C_Ga(+1) + Li_Ga(-1) → C_Ga–Li_Ga(0)", "binding_eV": {"HSE06": 1.7, "r2SCAN": 1.62, "r2SCAN_in_the_large_cell": 1.59}}, {"reaction": "C_Ga(+1) + Li_Ga(-2) → C_Ga–Li_Ga(-1)", "binding_eV": {"HSE06": 1.49, "r2SCAN": 1.49, "r2SCAN_in_the_large_cell": 1.44}}], "by_fermi_level_in_HSE06": [{"fermi_level": "the valence band's top", "reaction": "C_Ga(+2) + Li_Ga(+1) + e⁻ → C_Ga–Li_Ga(+2)", "doubt": "Undecided, since in HSE06 it would move by -0.7 eV with the rearranged states that aren't counted.", "binding_eV": {"HSE06": 1.54}}, {"fermi_level": "mid-gap", "reaction": "C_Ga(+1) + Li_Ga(-2) → C_Ga–Li_Ga(-1)", "binding_eV": {"HSE06": 1.49}}, {"fermi_level": "the conduction band's bottom", "reaction": "C_Ga(+1) + Li_Ga(-2) → C_Ga–Li_Ga(-1)", "binding_eV": {"HSE06": 1.49}}], "between_neutral_defects_in_HSE06": {"binding_eV": {"HSE06": 4.31}, "with_their_carriers_in_the_crystal": ["C_Ga(+1)"]}, "further_apart_in_r2SCAN": {"charge": -1, "about": "Some pairings beyond nearest neighbours, on the nearest pair's kinds of site, each relaxed once at its spin, with no search. A negative energy means that it's bound more strongly.", "pairings": [{"sites_apart_Å": 4.5, "energy_above_the_nearest_pair_eV": {"r2SCAN": 0.77}}, {"sites_apart_Å": 4.5, "energy_above_the_nearest_pair_eV": {"r2SCAN": 0.79}}, {"sites_apart_Å": 4.5, "energy_above_the_nearest_pair_eV": {"r2SCAN": 0.84}}, {"sites_apart_Å": 4.5, "energy_above_the_nearest_pair_eV": {"r2SCAN": 0.85}}]}}, "stable_charges_in_HSE06": [2, 1, 0, -1], "charge_transition_levels": [{"transition": "(+2/+1)", "above_valence_band_eV": {"HSE06": 0.24, "r2SCAN": -0.37}, "below_conduction_band_in_HSE06_eV": 2.96}, {"transition": "(+1/0)", "above_valence_band_eV": {"HSE06": 0.4, "r2SCAN": -0.03, "r2SCAN_in_the_large_cell": 0.0}, "below_conduction_band_in_HSE06_eV": 2.8}, {"transition": "(0/-1)", "above_valence_band_eV": {"HSE06": 1.38, "r2SCAN": 0.85, "r2SCAN_in_the_large_cell": 0.87}, "below_conduction_band_in_HSE06_eV": 1.81}], "parts_alone": {"C_Ga": {"stable_charges_in_HSE06": [2, 1], "charge_transition_levels": [{"transition": "(+2/+1)", "above_valence_band_eV": {"HSE06": 0.16, "r2SCAN": -0.27, "r2SCAN_in_the_large_cell": -0.27}, "below_conduction_band_in_HSE06_eV": 3.04}]}, "Li_Ga": {"stable_charges_in_HSE06": [1, 0, -1, -2], "charge_transition_levels": [{"transition": "(+1/0)", "above_valence_band_eV": {"HSE06": 0.05, "r2SCAN": -0.15, "r2SCAN_in_the_large_cell": -0.08}, "below_conduction_band_in_HSE06_eV": 3.15}, {"transition": "(0/-1)", "above_valence_band_eV": {"HSE06": 0.59, "r2SCAN": 0.26, "r2SCAN_in_the_large_cell": 0.24}, "below_conduction_band_in_HSE06_eV": 2.61}, {"transition": "(-1/-2)", "above_valence_band_eV": {"HSE06": 1.17, "r2SCAN": 0.72, "r2SCAN_in_the_large_cell": 0.72}, "below_conduction_band_in_HSE06_eV": 2.03}]}}, "states": [{"method": "HSE06", "charge": 3, "stable_for_fermi_levels_eV": null, "net_spin_μB": 2, "structure": "One N lies 0.83 Å from a 4-fold site of Ga, with 1 N at 1.37 Å and 1 C at 1.39 Å. One C lies 0.58 Å from a 4-fold site of Ga, with 3 N at 1.35 to 1.39 Å. One Li lies on a 4-fold site of Ga, with 3 N at 1.89 to 2.24 Å. A 4-fold site of N is empty, 1.86 Å from the N, 2.38 Å from the C and 2.11 Å from the Li. Its largest moments, in μB, are 0.76 on N, 0.63 on N and 0.17 on N.", "energy_eV": {"HSE06": 7117.121}, "of_which_Kumagai_Oba_correction_eV": 0.86}, {"method": "HSE06", "charge": 2, "stable_for_fermi_levels_eV": [0.0, 0.24], "net_spin_μB": 1, "structure": "One N lies 0.83 Å from a 4-fold site of Ga, with 1 N at 1.36 Å and 1 C at 1.38 Å. One C lies 0.60 Å from a 4-fold site of Ga, with 3 N at 1.35 to 1.38 Å. One Li lies on a 4-fold site of Ga, with 3 N at 1.94 to 1.95 Å. A 4-fold site of N is empty, 1.89 Å from the N, 2.39 Å from the C and 2.19 Å from the Li. Its largest moments, in μB, are 0.62 on N and 0.17 on N.", "energy_eV": {"HSE06": 7116.775}, "of_which_Kumagai_Oba_correction_eV": 0.254, "nearest_atoms": ["N -0.52 -0.69 0.70", "C -0.45 -1.69 -0.25", "Li 1.37 1.71 0.15", "N 0.79 -2.08 -0.63", "N -0.41 -1.04 2.02", "N -1.68 -2.10 -0.67", "N 2.79 0.65 -0.63", "N 1.17 3.49 -0.63", "N 1.18 1.62 2.09", "Ga -2.21 1.73 0.19", "Ga -0.39 0.69 -3.05", "Ga -0.37 0.82 2.73"], "next_state_found": {"method": "HSE06", "higher_by_eV": {"HSE06": 0.42}, "net_spin_μB": 3, "structure": "One C lies 0.65 Å from a 4-fold site of Ga, with 3 N at 1.35 to 1.42 Å. One Li lies 0.55 Å from a 4-fold site of Ga, with 3 N at 1.93 to 2.19 Å. Those two atoms are 2.98 Å apart. Its largest moments, in μB, are 0.86 on N, 0.80 on N and 0.72 on N."}}, {"method": "HSE06", "charge": 1, "stable_for_fermi_levels_eV": [0.24, 0.4], "net_spin_μB": 2, "structure": "One C lies 0.65 Å from a 4-fold site of Ga, with 3 N at 1.34 to 1.43 Å. One Li lies 0.42 Å from a 4-fold site of Ga, with 3 N at 1.93 to 2.28 Å. Those two atoms are 3.17 Å apart. Its largest moments, in μB, are 0.86 on N and 0.80 on N.", "energy_eV": {"HSE06": 7117.014}, "of_which_Kumagai_Oba_correction_eV": -0.03, "nearest_atoms": ["C 0.00 -1.22 -1.01", "Li 0.00 1.22 1.01", "N 0.00 -0.95 0.30", "N 1.24 -1.47 -1.68", "N -1.24 -1.46 -1.68", "N -1.65 2.19 0.79", "N 1.65 2.19 0.78", "N -0.01 1.26 3.61", "Ga -1.57 -3.43 -1.14", "Ga 1.57 -3.43 -1.14", "N 0.00 1.55 -1.89"], "next_state_found": {"method": "HSE06", "higher_by_eV": {"HSE06": 0.1}, "net_spin_μB": 2, "structure": "One C lies 0.65 Å from a 4-fold site of Ga, with 3 N at 1.34 to 1.44 Å. One Li lies on a 4-fold site of Ga, with 4 N at 1.93 to 2.45 Å. Those two atoms are 3.44 Å apart. Its largest moments, in μB, are 0.87 on N and 0.76 on N."}}, {"method": "HSE06", "charge": 0, "stable_for_fermi_levels_eV": [0.4, 1.38], "net_spin_μB": 1, "structure": "One C lies 0.67 Å from a 4-fold site of Ga, with 3 N at 1.32 to 1.44 Å. One Li lies on a 4-fold site of Ga, with 3 N at 1.96 to 2.00 Å. Those two atoms are 3.60 Å apart. Its largest moments, in μB, are 0.86 on N.", "energy_eV": {"HSE06": 7117.413}, "of_which_Kumagai_Oba_correction_eV": 0, "nearest_atoms": ["C 0.00 -1.32 -1.22", "Li 0.00 1.32 1.22", "N 0.00 -1.09 0.08", "N 1.25 -1.57 -1.90", "N -1.25 -1.56 -1.90", "N -1.67 2.12 0.56", "N 1.66 2.12 0.56", "N 0.00 1.16 3.21", "Ga -1.57 -3.52 -1.35", "Ga 1.57 -3.52 -1.35", "N 0.00 1.46 -2.12"], "next_state_found": {"method": "HSE06", "higher_by_eV": {"HSE06": 0.31}, "net_spin_μB": 1, "structure": "One C lies 0.51 Å from a 4-fold site of Ga, with 3 N at 1.33 to 1.45 Å. One Li lies on a 4-fold site of Ga, with 4 N at 1.96 to 2.41 Å. Those two atoms are 2.89 Å apart. Its largest moments, in μB, are 0.85 on N."}}, {"method": "HSE06", "charge": -1, "stable_for_fermi_levels_eV": [1.38, 3.2], "net_spin_μB": 0, "structure": "One C lies 0.64 Å from a 4-fold site of Ga, with 3 N at 1.32 to 1.45 Å. One Li lies on a 4-fold site of Ga, with 3 N at 1.96 to 2.02 Å. Those two atoms are 3.56 Å apart.", "energy_eV": {"HSE06": 7118.798}, "of_which_Kumagai_Oba_correction_eV": 0.346, "nearest_atoms": ["C 0.00 -1.31 -1.21", "Li 0.00 1.31 1.21", "N 0.00 -1.11 0.10", "N 1.25 -1.59 -1.88", "N -1.25 -1.58 -1.88", "N -1.67 2.12 0.57", "N 1.67 2.12 0.56", "N -0.01 1.15 3.22", "Ga -1.57 -3.52 -1.33", "N 0.00 1.27 -2.04", "Ga 1.57 -3.52 -1.33"], "next_state_found": {"method": "HSE06", "higher_by_eV": {"HSE06": 0.18}, "net_spin_μB": 0, "structure": "One C lies 0.51 Å from a 4-fold site of Ga, with 3 N at 1.34 to 1.46 Å. One Li lies on a 4-fold site of Ga, with 4 N at 1.97 to 2.30 Å. Those two atoms are 2.86 Å apart."}}], "search": {"charges_tried": [-3, -2, -1, 0, 1, 2, 3], "r2SCAN_relaxations_in_the_small_cell": 431, "r2SCAN_relaxations_in_the_main_cell": 63, "HSE06_relaxations": 19}, "host_crystal": {"lattice": "relaxed in r²SCAN", "primitive_cell_Å": ["3.1830 0.0000 0.0000", "-1.5915 2.7566 0.0000", "0.0000 0.0000 5.1833"], "atoms_Å": ["Ga 0.0000 1.8377 0.0001", "Ga 1.5915 0.9189 2.5917", "N 0.0000 1.8377 1.9530", "N 1.5915 0.9189 4.5447"], "static_permittivity_in_r2SCAN_xx_yy_zz": [9.6, 9.6, 10.6], "supercells": {"small": {"atoms": 72, "nearest_image_Å": 9.9}, "main": {"atoms": 156, "nearest_image_Å": 12.6, "matrix": [[3, -1, 1], [-2, -3, 2], [1, -2, -2]], "k_point": [0.23, 0.27, 0.25]}, "large": {"atoms": 312, "nearest_image_Å": 16.4}}}, "notes_on_the_results": {"notes_with_values_in_HSE06_unless_they_name_another_method": ["C_Ga–Li_Ga(+2) has more of the host's atoms off their sites than at -1, so its further carriers may be held by the rearranged host as much as by the defect.", "Li_Ga(+1) has another spin within 0.1 eV, so its spin is undecided.", "Li_Ga(+3) has a state in which atoms of the host have joined or left their sites to take the further holes, which isn't counted. It would lie under the less positive charges for a Fermi level below 0.22 eV.", "Li_Ga(+4) has a state in which atoms of the host have joined or left their sites to take the further holes, which isn't counted. It would lie under the less positive charges for a Fermi level below 0.18 eV."]}, "run_times": ["search of many r²SCAN relaxations, four at a time, in the small cell, 11 runs (72 atoms): 656 to 1,591 s each on 16 vCPUs (AMD EPYC, Intel Xeon).", "r²SCAN relaxation, in the main cell, 68 runs: 49 to 411 s each on 8 vCPUs (AMD EPYC, Intel Xeon).", "HSE06 band edges, in the primitive cell (4 atoms): 11 s on 32 vCPUs (AMD EPYC).", "r²SCAN band edges, in the primitive cell, 2 runs (4 atoms): 6 to 9 s each on 32 vCPUs (AMD EPYC).", "HSE06 relaxation, in the main cell, 20 runs: 6 to 18 s each on one H100.", "r²SCAN relaxation, in the large cell: 58 s on 32 vCPUs (AMD EPYC).", "r²SCAN relaxation, in the large cell, 4 runs: 6 to 11 s each on one H100."]}